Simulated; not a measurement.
{"formula": "Sr2GeSe3", "space_group": "C2/c", "property": "Bader charges", "method": {"name": "r²SCAN+rVV10, with Bader's analysis of the density", "program": "our DFT code", "known_error": "In our tests on over 100 crystals, our DFT code's and VASP's mean charges of an element differed by 0.01 e in the median, and by about 0.3 e at most, in perchlorates, where our DFT code's match a calculation with all the electrons."}, "notes": ["Sites are numbered by element in the order of the structure's list, and are given only where an element's atoms differ by 0.05 e or more.", "A Bader charge is not an oxidation state: in a salt it's usually smaller, and in an alloy it also counts how the atoms share the space.", "Our own script averages the atoms' charges, and gives any maximum of the density on a bond between two like atoms of a non-metal or metalloid to those atoms.", "The remaining notes are on the crystal's structure and ground state.", "The gap in r²SCAN+rVV10 is typically 20 to 30% too narrow, by our tests."], "structure": {"cell": {"a": 13.571, "b": 6.158, "c": 8.595, "beta": 108.47}, "sites": [["Sr", "8f", 0.1687, 0.0014, 0.0843], ["Ge", "4e", 0, 0.4674, 0.25], ["Se", "4e", 0, 0.0554, 0.25], ["Se", "8f", 0.1567, 0.499, 0.5785]], "relaxed_in": "r²SCAN+rVV10", "starting_structure": "a calculated one from the Alexandria database"}, "values": {"mean_charges_e": {"Sr": 1.49, "Ge": 0.75, "Se": -1.24}, "charges_of_unlike_sites_e": {"Se1": -1.2, "Se2": -1.27}, "mean_basin_volumes_Å3": {"Sr": 19.3, "Ge": 21.0, "Se": 36.9}}, "ground_state": {"method": "r²SCAN+rVV10", "program": "our DFT code", "energy_above_hull_meV_per_atom": 90, "magnetic_order": "none"}, "run_times": {"this_property": ["Our DFT code, r²SCAN+rVV10 single point with Bader charges (12 atoms, 120 k-points): 15 s on 16 vCPUs (AMD EPYC)."]}}